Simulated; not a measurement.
{"formula": "BiOF", "space_group": "Pnma", "property": "refractive index and optical absorption", "method": {"name": "r²SCAN by independent particles, moved to HSE06's gap, without excitons, local fields, phonons or spin–orbit coupling", "program": "dft", "known_error": "In our tests on 54 crystals with direct gaps over 1.2 eV, it missed the refractive index measured below the gap by 3% on average, while Abbe numbers were about a quarter too high, and absorption near the edge was often only half the measured."}, "notes": ["If p, d or f levels of Bi form a band edge, spin–orbit coupling mixes them, which can brighten a weak or forbidden transition, though not one that parity forbids, and can shrink the spread between polarisations.", "The onsets share the error of HSE06's gap. In our tests on 56 compounds of Tl, Pb or Bi, HSE06 without spin–orbit coupling missed the measured gap by 0.5 eV on average, and was usually too wide.", "The remaining notes are on the crystal's structure and ground state.", "With spin–orbit coupling a gap in r²SCAN is usually too narrow, so it needn't be nearer the real one than the gap without."], "caution": "Some of these results are doubtful; see the notes after them.", "values": {"refractive_index_at_long_wavelengths": 2.12, "electronic_permittivity": 4.5, "refractive_index_at_589_nm": 2.18, "refractive_index_at_589_nm_by_polarisation": {"along a": 2.14, "along b": 2.27, "along c": 2.13}, "birefringence_at_long_wavelengths": 0.133, "birefringence_at_589_nm": 0.148, "abbe_number": 27, "onset_of_direct_absorption_at_1_per_μm_eV": 4.56, "onset_above_band_gap_eV": 0.17, "onset_of_direct_absorption_at_10_per_μm_eV": 5.29, "direct_absorption_at_589_nm_per_μm": 0, "efficiency_of_an_ideal_solar_cell_0.5_μm_thick_by_direct_absorption_percent": 0.0}, "measured": ["Measured on BiOF (zavaritskite, P4/nmm): refractive index 2.213 (at 589 nm).", "Measured on BiOF (zavaritskite, P4/nmm): refractive index 2.213 (at 589 nm, in the basal plane)."], "structure": {"cell": {"a": 6.463, "b": 3.607, "c": 7.697}, "sites": [["Bi", "4c", 0.2039, 0.25, 0.0969], ["O", "4c", 0.0042, 0.25, 0.8647], ["F", "4c", 0.1456, 0.25, 0.414]], "relaxed_in": "r²SCAN", "starting_structure": "a calculated one from the Materials Project"}, "ground_state": {"method": "r²SCAN", "program": "dft", "energy_above_hull_meV_per_atom": 38, "magnetic_order": "none"}, "notes_on_the_results": {"notes": ["Every transition is moved up by 0.69 eV, which makes the least direct gap 4.45 eV, as in HSE06. The band gap in HSE06 is 4.39 eV, and without phonons nothing is absorbed between the two.", "The transition across r²SCAN's least direct gap, at Γ, is weak: its Kane energy 2|p|²/m is 0.02 eV, as a mean over polarisations (0.00 along a, 0.00 along b and 0.05 along c). The first transition at that point whose mean Kane energy is 1 eV or more lies 1.02 eV higher.", "Some polarisation reaches 1 per μm at 4.53 eV, and at 5.23 eV all of them do, a spread of 0.70 eV. By axis, it is first reached at 4.53 eV along a, 5.23 eV along b and 4.70 eV along c.", "Up to 11 eV, the mean ε₂, smoothed by 0.1 eV, has peaks of 6.2 at 6.2 eV, 7.5 at 7.2 eV, 8.7 at 8.5 eV and 3.7 at 10.2 eV.", "Spin–orbit coupling, which is left out, narrows the least direct gap by 0.30 eV, and may move the onsets by as much.", "The remaining notes are on the crystal's structure and ground state.", "The crystal lies 38 meV per atom above another structure of this formula, one built by analogy with a form of ScOF, in space group Pbcm.", "Another structure of this formula, a measured one (COD 1008842) in space group P4/nmm, lies 36 meV per atom below the crystal.", "Without spin–orbit coupling, a wide gap in r²SCAN of an oxide of Bi is typically within about 10% of the measured edge of absorption."]}, "run_times": {"this_property": ["HSE06 single point with band energies (12 atoms, 45 k-points, bands at 6 k-points): 15 s on 16 vCPUs (AMD EPYC).", "r²SCAN single point with independent-particle optics (12 atoms, 96 k-points, 48-point k-mesh for the optics, 95 bands, k·p interpolation between the k-points): 37 s on 4 vCPUs (AMD EPYC).", "r²SCAN single point with independent-particle optics (12 atoms, 96 k-points, 1 k-point for the optics, 22 empty bands): 12 s on 4 vCPUs (AMD EPYC).", "Together these used 7.3 vCPU-minutes."]}}